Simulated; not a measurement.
{"formula": "K2MoBr5Cl", "space_group": "C2", "property": "electric field gradients and quadrupole couplings", "method": {"name": "r²SCAN+U+rVV10 (U = 2.7 eV on Mo)", "program": "dft", "known_error": "In our tests on 74 crystals, none a known magnet or with a U, 83 quadrupole couplings lay typically 10% from the measured ones, but small ones can be far off, and in four salts with nearly degenerate d orbitals Fe's Mössbauer splittings were mostly 1.6 to 3 times too large."}, "notes": ["The gradients are for atoms at rest. Vzz is the tensor's principal value of largest size. A coupling is the size of eQVzz/h, for the isotope's tabulated quadrupole moment Q (Stone, IAEA, INDC(NDS)-0833, 2021). A site's number counts its element's sites in the structure's order.", "The gradients are those of the magnetic state, whose order, uneven filling of the orbitals or slight distortion can give a site a gradient or an asymmetry that the structure's symmetry forbids. Where it makes a site's atoms differ, the largest is given. An NQR line leaves out the hyperfine field of that order, which would split it.", "The remaining notes are on the crystal's structure and ground state.", "r²SCAN+U+rVV10 can choose the wrong magnetic order, or give one to a crystal that really has none.", "With a U, an order of the d orbitals can distort a crystal far more than it really does."], "caution": "Some of these results are doubtful; see the notes after them.", "values": {"sites": {"K1": {"Vzz_1e21_V_per_m2": -0.63, "asymmetry": 0.87, "isotope": "39K", "quadrupole_coupling_size_MHz": 0.92, "highest_NQR_line_MHz": 0.515}, "K2": {"Vzz_1e21_V_per_m2": 0.64, "asymmetry": 0.81, "isotope": "39K", "quadrupole_coupling_size_MHz": 0.938, "highest_NQR_line_MHz": 0.518}, "Mo": {"Vzz_1e21_V_per_m2": -13.2, "asymmetry": 0.2, "isotope": "95Mo", "quadrupole_coupling_size_MHz": 7.02, "highest_NQR_line_MHz": 2.09}, "Br1": {"Vzz_1e21_V_per_m2": 23.7, "asymmetry": 0.43, "isotope": "79Br", "quadrupole_coupling_size_MHz": 177, "highest_NQR_line_MHz": 91.3}, "Br2": {"Vzz_1e21_V_per_m2": 25.6, "asymmetry": 0.04, "isotope": "79Br", "quadrupole_coupling_size_MHz": 191, "highest_NQR_line_MHz": 95.7}, "Br3": {"Vzz_1e21_V_per_m2": 24.3, "asymmetry": 0.47, "isotope": "79Br", "quadrupole_coupling_size_MHz": 181, "highest_NQR_line_MHz": 93.9}, "Cl": {"Vzz_1e21_V_per_m2": 10.2, "asymmetry": 0.65, "Vzz_axis": "along b (towards a neighbouring Mo)", "isotope": "35Cl", "quadrupole_coupling_size_MHz": 20.2, "highest_NQR_line_MHz": 10.8}}}, "structure": {"cell": {"a": 10.021, "b": 10.08, "c": 7.319, "beta": 132.89}, "sites": [["K", "2a", 0, 0, 0], ["K", "2a", 0, 0.4893, 0], ["Mo", "2b", 0, 0.7472, 0.5], ["Br", "2b", 0, 0.4959, 0.5], ["Br", "4c", 0.2131, 0.7459, 0.9805], ["Br", "4c", 0.2239, 0.2424, 0.4505], ["Cl", "2b", 0, 0.9826, 0.5]], "relaxed_in": "r²SCAN+U+rVV10 (U = 2.7 eV on Mo)", "starting_structure": "a calculated one from the Alexandria database"}, "ground_state": {"method": "r²SCAN+U+rVV10", "program": "dft", "energy_above_hull_meV_per_atom": 19, "magnetic_order": "antiferromagnetic"}, "notes_on_the_results": {"notes": ["By Löwdin's projections, Cl's p orbital along the axis of Vzz holds 1.69 electrons, and the two across it 1.88 each on average. These counts move charge from anions to cations, so they compare only between sites with like neighbours, and to about 0.03 electron. In our tests an imbalance of under 0.2 electron followed the gradient poorly.", "Where the asymmetry is near 1, Vzz's sign and axis say little.", "The remaining notes are on the crystal's structure and ground state.", "The crystal's relaxation began in space group I4mm with 9 atoms in the primitive cell, and didn't keep that symmetry.", "The electrons with a U may settle in several states, and this is the lowest that a search found in this cell.", "The gap in r²SCAN+U+rVV10 may be too narrow, but a U on Mo or W can also open a gap in a crystal that is really a metal."]}, "run_times": {"this_property": ["r²SCAN+U+rVV10 single point with electric field gradients (18 atoms, 72 k-points, spin-polarised): 36 s on 16 vCPUs (AMD EPYC).", "r²SCAN+U+rVV10 single point (18 atoms, 72 k-points, spin-polarised): 65 s on 16 vCPUs (Intel Xeon).", "Together these used 27 vCPU-minutes."]}}